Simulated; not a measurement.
{"formula": "MgGa2F6", "space_group": "C2/c", "property": "refractive index and optical absorption", "method": {"name": "r²SCAN by independent particles, moved to HSE06's gap, without excitons, local fields, phonons or spin–orbit coupling", "program": "dft", "known_error": "In our tests on 54 crystals with direct gaps over 1.2 eV, it missed the refractive index measured below the gap by 3% on average, while Abbe numbers were about a quarter too high, and absorption near the edge was often only half the measured."}, "notes": ["The onsets rest on HSE06's gap, which is too narrow in such halides, and leave out excitons, which lower a real edge and so take back part of that error. In our tests on five, that gap lay from 1.5 eV under the measured edge of absorption to 0.3 above it.", "Coordinates of k are in the reciprocal axes of the conventional cell.", "The remaining notes are on the crystal's structure and ground state.", "The gap of a halide in r²SCAN is typically 25 to 35% too narrow, by our tests."], "values": {"refractive_index_at_long_wavelengths": 1.5, "electronic_permittivity": 2.24, "refractive_index_at_589_nm": 1.51, "refractive_index_at_589_nm_by_polarisation": {"at 31° from a": 1.49, "at 49° from c": 1.52, "along b": 1.53}, "birefringence_at_long_wavelengths": 0.028, "birefringence_at_589_nm": 0.034, "abbe_number": 40, "onset_of_direct_absorption_at_1_per_μm_eV": 5.5, "onset_above_band_gap_eV": 0.04, "onset_of_direct_absorption_at_10_per_μm_eV": 5.98, "direct_absorption_at_589_nm_per_μm": 0, "efficiency_of_an_ideal_solar_cell_0.5_μm_thick_by_direct_absorption_percent": 0.0}, "structure": {"cell": {"a": 14.143, "b": 8.309, "c": 4.735, "beta": 107.28}, "sites": [["Mg", "4e", 0, 0.121, 0.25], ["Ga", "8f", 0.1977, 0.151, 0.8464], ["F", "8f", 0.0816, 0.0764, 0.9839], ["F", "8f", 0.095, 0.2447, 0.5397], ["F", "8f", 0.2571, 0.4413, 0.4581]], "relaxed_in": "r²SCAN", "starting_structure": "a calculated one from the Alexandria database"}, "ground_state": {"method": "r²SCAN", "program": "dft", "energy_above_hull_meV_per_atom": 94, "magnetic_order": "none"}, "notes_on_the_results": {"notes": ["Every transition is moved up by 0.81 eV, which makes the least direct gap 5.48 eV, as in HSE06. That is also its band gap, to within 0.02 eV.", "The transition across r²SCAN's least direct gap, at the zone-boundary point k = (1, 0, 0), is allowed: its Kane energy 2|p|²/m is 2.11 eV, as a mean over polarisations.", "Some polarisation reaches 1 per μm at 5.48 eV, and at 6.28 eV all of them do, a spread of 0.80 eV. The first polarisation lies along b and the last at 36° from a, 90° apart.", "Up to 12 eV, the mean ε₂, smoothed by 0.1 eV, has peaks of 2.8 at 6.9 eV, 2.2 at 7.9 eV and 1.7 at 9.3 eV."]}, "run_times": {"this_property": ["HSE06 single point with band energies (18 atoms, 30 k-points, bands at 3 k-points): 24 s on 16 vCPUs (AMD EPYC).", "r²SCAN single point with independent-particle optics (18 atoms, 72 k-points, 36-point k-mesh for the optics, 135 bands, k·p interpolation between the k-points): 56 s on 4 vCPUs (AMD EPYC).", "r²SCAN single point with independent-particle optics (18 atoms, 72 k-points, 1 k-point for the optics, 36 empty bands): 21 s on 4 vCPUs (AMD EPYC).", "Together these used 12 vCPU-minutes."]}}